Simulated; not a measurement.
{"series": "Scattering at CuAl2(100), ending in Al that lies 1.09 Å above the next layer, of Al, under a thin layer or a sheet", "what_changes": "the layer", "about": "These values are gathered from the members' own records, and the series may have further members that aren't given here. A pair of members is compared in the methods that have both. The methods disagree on it if two put it in opposite orders, each by more than any stated margin, and it's otherwise too close to tell if one is within that margin. Signs are counted likewise. A percentage is null where the mean size is within the margin. Agreement between methods doesn't show that they're right.", "quantities": [{"quantity": "drift_lost", "methods_and_checks": ["Plane-wave PAW DFT in the DFT code gave the probabilities with which the face reflects each Bloch state at the Fermi level of a half-infinite crystal into each other one. Boltzmann's equation then gave what that costs a current along the face, with the crystal's own band velocities and one mean free path for all states. Nothing is fitted. Structures were relaxed in r²SCAN (with rVV10 under a sheet), in cells about 1 nm wide, but for steps and ordered layers. A learned potential first relaxed any defects and roughness, and annealed or melted any cover that was laid at random, which may have ordered. All methods share those structures. Faces and their endings were chosen by their geometry, and not by their energies. drift_lost is 0 for a face that keeps every electron's velocity along it, and 1 for a diffuse one, and it passes 1 where electrons are turned back. One minus it is the specularity that gives a thick film the same resistivity under Fuchs' boundary condition on this crystal's own Fermi surface. That isn't the one that the free-electron formula would fit, nor the share that keeps its wavevector. The added resistivity times the thickness is for one such face on a film that is much thicker than the mean free path, and doesn't depend on that path. Both are means over the current's directions in the face, unless one is named. A point defect's cross-section is the rise in drift_lost over the flat bare face's, times the area for each defect. The atoms are frozen. Left out are roughness on scales beyond the cell, any conduction by surface states or by a covering layer itself, collisions while an electron lingers at the face, and a thin film's own quantised bands. This method missed its lab check. The main method differed from 14 measured rises in resistivity of thin single-crystal films, of 6 elemental metals, by a factor of 1.8 on average (all too low), with a guessed roughness or cover and the other face diffuse. In the one magnet it was over fourfold too low. It differed from 12 measured effects of covering or roughening a face by a factor of 2.0 on average, and on differences between one metal's covers did hardly better than predicting none. Nearly all of those measurements are from one laboratory. No compound has a firm check. Earlier calculations of scattering at faces missed too. For adsorbates in eight small cells, a cutoff of 570 eV, a thicker slab and a denser self-consistent mesh each moved drift_lost by at most 1.5%, four times the summed k-points by at most 3% (but one bare face's by 7%), and a deeper and finer relaxation by at most 6%. Cells 1.5 times as wide moved it by at most 3% for four rough faces and by +13% for an oxidised one, and raised four lone adsorbates' cross-sections by 0 to 23%. A smearing of 0.2 eV can itself change a face's reflections. Quantum wave packets, in tight-binding models fitted to DFT, were run on wide unrelaxed films 4 to 10 nm thick, with a lifetime of 15 fs. Their rise over the bulk's resistivity was the following multiple of this model's for the same finite film: 1.07 to 1.4 for rough Cu(111) and Cu(100), 1.4 to 1.6 for rough Rh(111), 1.6 to 2.4 for rough Mo(100), 0.8 to 0.9 for flat Cu(111), 1.2 to 1.3 for flat Rh(111), and 1.6 to 1.9 for flat Mo(100). On flat Cu(100) they gave a rise of 2 to 4%, where this model gives under 0.5%."], "members": [{"member": "flat and bare", "note": "In this cell the flat bare face is reconstructed, with its outermost atoms 0.49 Å rms off the crystal's period. It may differ in another cell or when warm.", "r²SCAN": 0.468, "PBEsol": 0.465, "LAK": 0.481}, {"member": "a thin quenched layer of Al2O3", "note": "In this cell the flat bare face is reconstructed, with its outermost atoms 0.49 Å rms off the crystal's period. It may differ in another cell or when warm.", "r²SCAN": 0.724, "PBEsol": 0.73, "LAK": 0.727}, {"member": "a thin quenched layer of SiO2", "note": "In this cell the flat bare face is reconstructed, with its outermost atoms 0.49 Å rms off the crystal's period. It may differ in another cell or when warm.", "r²SCAN": 0.808, "PBEsol": 0.816, "LAK": 0.811}, {"member": "a thin quenched layer of TiN", "note": "In this cell the flat bare face is reconstructed, with its outermost atoms 0.49 Å rms off the crystal's period. It may differ in another cell or when warm. So thin a layer of TiN can crystallise as it cools, and its scattering then hangs on how its count of atoms fits the cell. Its two samples' drift_lost differs by 0.10.", "r²SCAN": 0.833, "PBEsol": 0.863, "LAK": 0.83}], "agreement": {"margin": 0.02, "all methods": {"on_each_member's_sign": {"agree": 4, "disagree": 0}, "on_each_pair's_order": {"agree": 5, "disagree": 0, "too_close_to_tell": 1}}, "PBEsol against r²SCAN": {"on_each_member's_sign": {"agree": 4, "disagree": 0}, "on_each_pair's_order": {"agree": 6, "disagree": 0}, "mean_difference": 0.0102, "mean_absolute_difference_as_percent_of_the_mean_size": 1.7, "mean_absolute_difference_in_changes_between_members_as_percent_of_their_mean_size": 8.6}, "LAK against r²SCAN": {"on_each_member's_sign": {"agree": 4, "disagree": 0}, "on_each_pair's_order": {"agree": 5, "disagree": 0, "too_close_to_tell": 1}, "mean_difference": 0.004, "mean_absolute_difference_as_percent_of_the_mean_size": 0.8, "mean_absolute_difference_in_changes_between_members_as_percent_of_their_mean_size": 4.1}}}]}